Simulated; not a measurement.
{"material": "amorphous Zn₃₈Sn₃₇In₂₅ oxide", "family": "amorphous oxide semiconductors", "design": {"base": "Sn", "second": "In", "second_percent": 25, "third": "Zn", "third_percent": 38, "fourth": null, "fourth_percent": 0}, "nominal_atomic_percent": {"In": 10.02, "O": 59.92, "Sn": 14.83, "Zn": 15.23}, "method": "One cell of this glass, which learned potentials quenched from the melt and DFT then relaxed. One cell's values scatter about the glass's. Springs kept the hot anions from pairing. So fast a quench leaves more disorder than a real glass has, and the composition may really crystallise or unmix. VASP then calculated the cells in r²SCAN+rVV10 at one k-point, without spin. A cell counts as relaxed if no force is over 0.15 eV/Å. A learned potential proposes how the ions follow a strain or a field, and directions in which it slides are pinned. That can leave one cell's modulus a fifth too high. The moduli are Voigt's averages, an upper bound. Neighbours are counted within 1.32 times the cation's usual distance to its three nearest anions, and their means are over the cations. The mean bond length averages each kind of bond's median. The formation energy is from the elements' crystals and molecules, whose runs had their own cutoff and k-meshes, with no correction. The electrons' responses are plain r²SCAN's. ε∞ is from our DFT code, by perturbation theory on a 3×3×3 mesh, with the cells as VASP had relaxed them. The ions' part of κ is VASP's, with Born charges from a finite field at one k-point. The spectrum is VASP's, of independent electrons on a 3×3×3 mesh, with the empty bands raised by HSE06's shift. Tauc's line is fitted where α is 30,000 to 200,000 per cm, and no gap is given where it ends well below the cells' lowest transitions. The index is at 633 nm, from our DFT code's ε∞, with that spectrum's dispersion.", "check_against_measurements": {"summary": "Against measurements on dense films and bulk glasses of oxides and oxynitrides, this method's mean error, and its root-mean-square error in a change, were: density 1% low and 5% (45 cases); Young's modulus 18% low and 21% (29 cases); index 1% high and 3% (34 cases); dielectric constant κ 3% low and 37% (76 cases); Tauc gap 13% low and 23% (31 cases, and 1 with no value). Over amorphous materials of all sorts, they were 1% high and 2% for 50 bond lengths, and 1% high and 13% for 53 coordination numbers. No formation energy or thermal conductivity was compared. Those cases had ε∞ from VASP's finite field at one k-point, so the index and κ with our DFT code's ε∞ haven't been compared with measurements.", "properties": {"density": {"bar": "met", "least_change_taken_as_resolved": "12%"}, "Young's modulus": {"bar": "missed, with an error in a change of 21% (23% among films), against a bar of 11% and 64% for predicting no change", "least_change_taken_as_resolved": "26%"}, "refractive index": {"bar": "missed, with an error in a change of 4.1% among films, against a bar of 3.5% and 19% for predicting no change", "least_change_taken_as_resolved": "7%"}, "dielectric constant κ": {"bar": "missed, with an error in a change of 37% (45% among films), against a bar of 15% and 90% for predicting no change", "least_change_taken_as_resolved": "57%"}, "mean bond length": {"bar": "missed, with an error in a change of 2.7% among films, against a bar of 2% and 22% for predicting no change", "least_change_taken_as_resolved": "4%"}, "mean coordination number": {"bar": "missed, with an error in a change of 13% (15% among films), against a bar of 10% and 69% for predicting no change", "least_change_taken_as_resolved": "17%"}}}, "atoms_in_the_cell": {"In": 10, "O": 60, "Sn": 15, "Zn": 15}, "density_g_per_cm3": 6.362, "youngs_modulus_gpa": 120.066, "mean_coordination": 5.25, "mean_bond_length_angstrom": 2.072, "formation_energy_ev_per_atom": -1.721, "static_dielectric_constant": 13.871, "refractive_index": 2.121, "bulk_modulus_gpa": 116.44, "shear_modulus_gpa": 45.201, "electronic_dielectric_constant": 4.269, "hse06_gap_between_levels_at_gamma_ev": 2.481, "failures": [], "structure_from_the_learned_potential": {"cubic_cell_side_angstrom": 10.852, "positions_angstrom": {"In": [[8.17, 4.472, 10.473], [8.668, 2.275, 2.095], [2.828, 2.369, 10.85], [6.422, 0.154, 3.814], [7.219, 9.158, 7.143], [9.749, 6.929, 1.96], [7.263, 5.854, 7.391], [1.666, 10.164, 8.967], [10.172, 7.481, 7.021], [6.636, 4.844, 3.041]], "O": [[9.678, 3.837, 9.183], [1.564, 4.265, 7.132], [5.568, 6.755, 3.684], [3.926, 8.493, 0.397], [7.271, 1.272, 5.51], [0.783, 9.017, 10.573], [8.927, 8.535, 5.718], [5.23, 1.845, 7.799], [6.626, 3.972, 6.964], [6.925, 7.749, 1.169], [2.073, 2.129, 3.794], [4.619, 3.301, 10.335], [3.597, 2.684, 5.959], [10.77, 0.633, 9.233], [3.041, 0.34, 10.147], [8.384, 7.478, 8.242], [2.414, 10.159, 2.206], [4.449, 0.489, 4.535], [3.246, 8.292, 5.048], [0.805, 9.082, 4.515], [6.249, 8.799, 9.107], [8.234, 6.183, 3.333], [10.084, 9.072, 2.214], [10.059, 0.29, 5.749], [10.805, 6.347, 3.666], [8.798, 9.233, 10.332], [2.426, 0.06, 7.054], [7.287, 2.567, 9.69], [0.602, 1.015, 0.903], [0.21, 9.262, 7.664], [6.634, 5.763, 9.524], [2.973, 5.7, 9.661], [4.825, 3.875, 3.429], [1.28, 3.256, 9.868], [2.306, 3.955, 1.414], [4.853, 5.745, 1.272], [9.749, 3.569, 0.91], [10.724, 3.462, 5.306], [6.492, 7.348, 6.157], [7.783, 9.509, 3.725], [7.016, 3.826, 1.24], [9.83, 0.961, 3.345], [9.255, 5.528, 6.436], [5.213, 9.846, 6.838], [4.126, 1.572, 1.557], [5.077, 9.611, 2.592], [7.912, 0.142, 8.068], [2.888, 7.084, 2.586], [4.088, 5.758, 6.912], [2.761, 8.278, 8.187], [8.893, 0.945, 0.337], [0.739, 6.59, 0.815], [1.249, 6.944, 6.228], [8.413, 3.491, 3.89], [9.035, 6.434, 0.005], [6.749, 1.5, 2.299], [0.32, 6.176, 8.51], [2.462, 5.16, 4.343], [9.118, 2.569, 7.066], [5.801, 0.257, 10.791]], "Sn": [[7.511, 7.633, 10.148], [10.43, 4.204, 7.416], [4.07, 10.464, 0.895], [9.76, 9.779, 4.229], [5.954, 2.197, 0.471], [1.653, 7.162, 4.267], [3.431, 5.048, 2.546], [9.17, 1.98, 5.113], [10.21, 10.229, 0.525], [10.463, 2.28, 10.366], [1.893, 3.45, 5.264], [5.11, 7.674, 1.896], [2.337, 6.228, 7.853], [7.201, 2.088, 7.659], [4.204, 0.727, 6.552]], "Zn": [[4.014, 2.107, 3.469], [10.728, 7.275, 10.026], [4.705, 3.885, 6.951], [9.549, 5.074, 4.454], [1.483, 5.011, 10.808], [4.671, 7.045, 5.511], [7.41, 7.671, 4.357], [2.039, 8.113, 1.024], [7.495, 10.698, 10.006], [3.43, 9.74, 3.799], [9.876, 0.001, 7.634], [4.519, 8.783, 8.439], [1.787, 9.199, 6.32], [1.204, 0.873, 2.702], [4.773, 5.232, 10.191]]}}, "structure_relaxed_by_dft": {"cubic_cell_side_angstrom": 10.832, "positions_angstrom": {"In": [[8.144, 4.476, 10.46], [8.651, 2.272, 2.09], [2.802, 2.36, 0.003], [6.4, 0.146, 3.805], [7.203, 9.148, 7.122], [9.738, 6.908, 1.956], [7.252, 5.847, 7.382], [1.658, 10.154, 8.945], [10.158, 7.464, 7.002], [6.628, 4.817, 3.051]], "O": [[9.636, 3.834, 9.164], [1.569, 4.249, 7.125], [5.56, 6.729, 3.684], [3.925, 8.47, 0.379], [7.264, 1.268, 5.494], [0.782, 9.01, 10.545], [8.916, 8.518, 5.699], [5.224, 1.847, 7.795], [6.628, 3.965, 6.952], [6.909, 7.736, 1.168], [2.058, 2.111, 3.801], [4.595, 3.294, 10.317], [3.594, 2.677, 5.955], [10.752, 0.644, 9.205], [3.038, 0.339, 10.12], [8.378, 7.47, 8.226], [2.398, 10.12, 2.187], [4.435, 0.482, 4.529], [3.242, 8.275, 5.049], [0.808, 9.059, 4.496], [6.243, 8.787, 9.089], [8.221, 6.166, 3.317], [10.061, 9.051, 2.208], [10.054, 0.289, 5.728], [10.801, 6.324, 3.652], [8.787, 9.22, 10.317], [2.412, 0.084, 7.045], [7.271, 2.561, 9.68], [0.617, 1.026, 0.887], [0.211, 9.242, 7.645], [6.615, 5.762, 9.508], [2.963, 5.696, 9.653], [4.815, 3.86, 3.417], [1.267, 3.259, 9.833], [2.284, 3.943, 1.414], [4.848, 5.727, 1.264], [9.735, 3.572, 0.914], [10.708, 3.454, 5.287], [6.484, 7.339, 6.148], [7.77, 9.494, 3.712], [6.996, 3.824, 1.241], [9.833, 0.953, 3.322], [9.24, 5.514, 6.427], [5.203, 9.837, 6.827], [4.107, 1.564, 1.555], [5.067, 9.588, 2.588], [7.896, 0.141, 8.052], [2.895, 7.075, 2.581], [4.093, 5.743, 6.917], [2.753, 8.267, 8.167], [8.878, 0.945, 0.34], [0.737, 6.589, 0.819], [1.242, 6.906, 6.213], [8.391, 3.481, 3.887], [9.017, 6.421, 0.008], [6.735, 1.496, 2.297], [0.319, 6.156, 8.502], [2.463, 5.148, 4.333], [9.121, 2.55, 7.06], [5.788, 0.252, 10.778]], "Sn": [[7.504, 7.627, 10.13], [10.418, 4.2, 7.413], [4.06, 10.438, 0.888], [9.747, 9.758, 4.216], [5.932, 2.196, 0.474], [1.66, 7.146, 4.26], [3.424, 5.034, 2.532], [9.166, 1.978, 5.102], [10.197, 10.214, 0.527], [10.434, 2.283, 10.343], [1.896, 3.446, 5.258], [5.096, 7.652, 1.894], [2.34, 6.223, 7.845], [7.197, 2.088, 7.65], [4.196, 0.734, 6.543]], "Zn": [[3.998, 2.099, 3.467], [10.704, 7.276, 10.003], [4.698, 3.866, 6.982], [9.539, 5.066, 4.446], [1.459, 5.008, 10.787], [4.665, 7.029, 5.512], [7.394, 7.653, 4.343], [2.036, 8.109, 1.014], [7.478, 10.688, 9.991], [3.415, 9.724, 3.795], [9.856, 0.0, 7.617], [4.509, 8.771, 8.439], [1.79, 9.197, 6.301], [1.178, 0.869, 2.705], [4.765, 5.227, 10.157]]}}, "run_times": ["r²SCAN response to a field in our DFT code, 4 runs (100 to 102 atoms): 28 to 34 s each on one H100."]}